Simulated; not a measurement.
{"formula": "HfFe", "space_group": "Pm-3m", "property": "altermagnetism and spin splitting", "method": {"name": "r²SCAN", "program": "dft", "known_error": "Its classing of a given order agreed with a second analysis for all 137 antiferromagnets in our tests, so it is as sure as the calculated order and structure."}, "notes": ["The values leave out spin–orbit coupling.", "The remaining notes are on the crystal's structure and ground state.", "r²SCAN puts the magnetic metals Cr, Fe and Co too low in energy beside many of their compounds, so one that has been made can seem unstable, most of all where that element is among its competing phases."], "caution": "The crystal's structure or ground state is in some doubt; see the notes after the results.", "values": {"is_altermagnet": false, "largest_spin_moment_within_a_sphere_μB": 0.92}, "structure": {"cell": {"a": 3.133}, "sites": [["Hf", "1a", 0, 0, 0], ["Fe", "1b", 0.5, 0.5, 0.5]], "relaxed_in": "r²SCAN", "starting_structure": "a calculated one, made by putting other elements into a structure from the Materials Project or the Crystallography Open Database and relaxing it with the learned potential PET-OMat"}, "ground_state": {"method": "r²SCAN", "program": "dft", "energy_above_hull_meV_per_atom": 61, "magnetic_order": "antiferromagnetic"}, "notes_on_the_results": {"notes": ["In the calculated order, spins are opposed in 1/3 of the Fe–Fe pairs at 3.13 Å and in 2/3 at 4.43 Å. The real crystal's pattern can be another.", "It isn't an altermagnet, since a translation takes one spin's atoms to the other's, which makes the two spins' bands the same at every k-point. None of the orders that were searched is one.", "The remaining notes are on the crystal's structure and ground state.", "Learned potentials relaxed some other structures of this formula and put them higher, and DFT didn't calculate them, so one may still be lower.", "DFT often gives a metal weak moments that the real one lacks, so this one's may not be real.", "In its magnetic order, a distortion strains the crystal by up to 0.6%, which is averaged out in the structure that is given."]}}